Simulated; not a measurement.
{"reaction": "Co(acac)2 + H2O → Co(OH)(acac) + Hacac", "what": "Exchange of acac in bis(acetylacetonato)cobalt with H2O, in the gas", "ligands": {"acac": "acetylacetonato", "OH": "hydroxo"}, "about": "Each species is calculated as one uncharged molecule in vacuum, in its lowest form found, whatever its form in a real solid, liquid or vapour. Molecules are chosen to fill series, and some have never been made.", "series": ["Exchange of acac in M(acac)2 with H2O, in the gas", "Exchange of X in CoX2 with H2O, in the gas", "Exchange of acac in Co(acac)2 with a co-reactant, in the gas"], "method": {"program": "The DFT code, in Gaussian basis sets, with all electrons and scalar relativity (X2C).", "structures": "Shapes, conformers and spins were searched with the learned potential OrbMol-v2. The lowest few of each spin were then relaxed in PBE0-D3(BJ), which also gave the harmonic vibrations. That used x2c-TZVPPall on C and H, and the energies' basis on other atoms.", "energies": "Single points on those structures, each with a search for lower electronic states, in x2c-TZVPPall (quadruple zeta from K on) with added diffuse functions, and with no counterpoise correction. Open shells are unrestricted, and so is a singlet where that lowers it. Each species has the spin that is lowest in ωB97M-V, which is the main method. ωB97M(2) is a double hybrid. Its second-order term can fail badly for a partly filled d shell, above all in the first row.", "thermal_terms": "An ideal gas at 1 bar, of rigid rotors with PBE0-D3(BJ)'s unscaled harmonic vibrations. The entropy of modes under about 100 cm⁻¹ is damped by Grimme's formula. Only one conformer counts, so entropies and free energies of floppy molecules are rough. All the methods share these terms, and the spin–orbit shift.", "charges_and_bond_orders": "Intrinsic charges and spin populations come from the DFT code's own form of intrinsic atomic orbitals, and bond orders are Wiberg–Mayer indices in similar orbitals.", "spin_orbit_coupling": "Only degenerate radicals' first-order lowering is counted, from their PBE0 orbitals, or for a free atom from the DFT code's built-in PBE atom."}, "check_against_measurements": "This reaction counts as unchecked, as the check had too few cases like it. On 30 measured exchange enthalpies (nearly all the mean, per ligand, of replacing all of a centre's halides, methyls or hydrides with HF or water), ωB97M-V is off by a mean of 5 kJ/mol (11%), and passes the marks that were set beforehand.", "check_of_the_search": "Of 139 random reactions that were searched again, with 2.5 times the effort and other random starts, 0 of 263 species and 2 of 32 saddles came out over 4 kJ/mol lower. The largest fall in a barrier was 41 kJ/mol (13%). The reaction enthalpies moved by a mean of 0.1 kJ/mol (0.04%). That leaves out 1 whose repeat hadn't ended.", "products_less_reactants": {"enthalpy_at_298_K_kJ_per_mol": {"ωB97M-V": 121.3, "PBE0-D3(BJ)": 117.8, "r²SCAN-D4": 114.5, "ωB97M(2)": 124.8}, "agreement": "The 4 values agree on its sign. They span 10 kJ/mol, or 9% of ωB97M-V's.", "its_parts_kJ_per_mol": {"ωB97M-V electronic energy": 122.6, "spin–orbit shift": 0.0, "PBE0-D3(BJ) zero-point energy": 2.4, "heating to 298 K": -3.8}, "PBE0-D3(BJ)_entropy_at_298_K_J_per_mol_K": 66, "ωB97M-V_Gibbs_energy_at_1_bar_kJ_per_mol": {"298 K": 101, "500 K": 87, "700 K": 72}, "D3(BJ)_dispersion's_part_of_PBE0's_value_kJ_per_mol": 6.8}, "barrier": {"path": "One step, in the reactant's spin, in which one molecule of the co-reactant binds to the centre, and passes a hydrogen to the leaving ligand's donor atom. No other mechanism was searched, and one may be faster. Any complex of the two reactants isn't calculated here. Where a Lewis acid meets a base such as NH3 or H2O, the barrier from their complex can be higher by 100 kJ/mol or more.", "no_result": "In 32 tries the learned potential OrbMol-v2 found no saddle point that joins these reactants and products. That doesn't show that there is none."}, "species": [{"species": "Co(acac)2", "name": "bis(acetylacetonato)cobalt", "formula": "C10H14CoO4", "spin": "quartet", "⟨S²⟩_in_ωB97M-V": 3.758, "spins_tried": ["doublet", "quartet"], "electronic_energies_of_other_low_spins_over_this_one_kJ_per_mol": {"doublet": {"ωB97M-V": 42.2, "PBE0-D3(BJ)": 52.7, "r²SCAN-D4": 17.3, "ωB97M(2)": 10.4}}, "starts_relaxed": {"by the learned potential": 66, "by DFT, until clearly higher": 2}, "in_PBE0-D3(BJ)": {"bonds_to_the_centre": [{"ligand": "acac", "count": 2, "binds": "by 2 of its 2 possible donor atoms", "distances_Å": {"Co–O": [1.932, 1.932]}, "sum_of_those_bonds'_orders": 0.61, "ligand's_intrinsic_charge_e": -0.68}], "angles_degrees": {"O–Co–O": [96, 116, 117]}, "centre's_charge_e": {"intrinsic": 1.36, "Bader": 1.41}, "centre's_intrinsic_spin_population": 2.72, "dipole_moment_D": 0.0, "highest_filled_level_eV": -6.49, "orbital_gap_eV": 5.32, "zero_point_energy_kJ_per_mol": 593.3, "entropy_at_298_K_J_per_mol_K": 562, "strongest_harmonic_infrared_bands_[cm⁻¹,km/mol]": [[1448, 461], [1474, 150], [1504, 303], [1573, 862], [1636, 1092]], "atoms_Å": "Co 0.000 0.000 0.000; C -3.688 1.857 0.761; C -2.562 1.208 0.014; O -1.572 0.858 0.723; C -2.676 1.035 -1.371; C -1.719 0.449 -2.207; C -2.001 0.344 -3.675; O -0.600 -0.018 -1.836; H -3.310 2.741 1.278; H -4.049 1.169 1.528; H -4.513 2.141 0.112; H -3.585 1.387 -1.836; H -1.955 -0.706 -3.973; H -1.216 0.867 -4.227; H -2.970 0.756 -3.946; C 1.794 -3.329 1.826; C 1.615 -1.944 1.280; O 0.481 -1.707 0.767; C 2.676 -1.035 1.370; C 2.666 0.288 0.913; C 3.895 1.129 1.089; O 1.691 0.867 0.345; H 1.619 -4.052 1.027; H 1.038 -3.509 2.592; H 2.783 -3.488 2.249; H 3.585 -1.386 1.836; H 4.702 0.593 1.583; H 4.234 1.473 0.109; H 3.638 2.017 1.669"}}, {"species": "H2O", "name": "water", "formula": "H2O", "smiles": "O", "spin": "singlet"}, {"species": "Co(OH)(acac)", "name": "(acetylacetonato)(hydroxo)cobalt", "formula": "C5H8CoO3", "spin": "quartet", "⟨S²⟩_in_ωB97M-V": 3.761, "spins_tried": ["doublet", "quartet"], "electronic_energies_of_other_low_spins_over_this_one_kJ_per_mol": {"broken-symmetry doublet (a mixture of spins, with ⟨S²⟩ = 1.19 in ωB97M-V)": {"ωB97M-V": 64.9, "PBE0-D3(BJ)": 65.9, "r²SCAN-D4": 38.3, "ωB97M(2)": 42.2}}, "starts_relaxed": {"by the learned potential": 66, "by DFT, until clearly higher": 2}, "in_PBE0-D3(BJ)": {"bonds_to_the_centre": [{"ligand": "OH", "count": 1, "distances_Å": {"Co–O": 1.778}, "bond_order": 0.66, "relaxed_force_constant_N_per_m": 318, "ligand's_intrinsic_charge_e": -0.64}, {"ligand": "acac", "count": 1, "binds": "by 2 of its 2 possible donor atoms", "distances_Å": {"Co–O": [1.914, 1.915]}, "sum_of_those_bonds'_orders": 0.63, "ligand's_intrinsic_charge_e": -0.66}], "angles_degrees": {"O–Co–O": [94, 132, 133]}, "centre's_charge_e": {"intrinsic": 1.3, "Bader": 1.33}, "centre's_intrinsic_spin_population": 2.7, "dipole_moment_D": 4.28, "highest_filled_level_eV": -6.86, "orbital_gap_eV": 5.3, "zero_point_energy_kJ_per_mol": 329.6, "entropy_at_298_K_J_per_mol_K": 450, "strongest_harmonic_infrared_bands_[cm⁻¹,km/mol]": [[558, 194], [704, 99], [1441, 269], [1578, 465], [1640, 448]], "atoms_Å": "Co 0.000 0.000 0.000; O -1.082 1.344 0.427; H -1.320 2.072 -0.142; C 0.115 -3.691 -1.992; C 0.603 -2.468 -1.280; O -0.303 -1.669 -0.887; C 1.975 -2.279 -1.092; C 2.549 -1.182 -0.444; C 4.037 -1.101 -0.305; O 1.902 -0.213 0.061; H 0.927 -4.338 -2.314; H -0.552 -4.246 -1.330; H -0.476 -3.387 -2.859; H 2.641 -3.039 -1.473; H 4.546 -1.944 -0.768; H 4.388 -0.171 -0.755; H 4.295 -1.060 0.755"}}, {"species": "Hacac", "name": "acetylacetone (enol)", "formula": "C5H8O2", "smiles": "CC(=O)/C=C(/C)O", "spin": "singlet"}], "run_times": ["search over shapes, conformers and spins, with the learned potential OrbMol-v2, 4 runs (3 to 29 atoms): 13 to 329 s each on 4 vCPUs (AMD EPYC).", "PBE0-D3(BJ) relaxations and vibrations, in the DFT code (29 atoms): 1,467 s on 16 vCPUs (AMD EPYC).", "single points in four functionals, with PBE0's charges and bond orders, in the DFT code, 2 runs (29 atoms): 414 to 550 s each on 16 vCPUs (AMD EPYC).", "PBE0-D3(BJ) relaxations and vibrations, in the DFT code, 2 runs (3 to 15 atoms): 7 to 47 s each on 4 vCPUs (AMD EPYC).", "single points in four functionals, with PBE0's charges and bond orders, in the DFT code, 2 runs (3 to 15 atoms): 13 to 66 s each on 4 vCPUs (AMD EPYC).", "PBE0-D3(BJ) relaxations and vibrations, in the DFT code (17 atoms): 887 s on 8 vCPUs (AMD EPYC).", "single points in four functionals, with PBE0's charges and bond orders, in the DFT code, 2 runs (17 atoms): 293 to 470 s each on 8 vCPUs (AMD EPYC).", "search for the saddle point, with the learned potential OrbMol-v2 (32 atoms): 1,884 s on 4 vCPUs (AMD EPYC)."]}